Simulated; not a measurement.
{"formula": "Ru2HfSi", "space_group": "P4/mmm", "property": "relaxed structure and formation energy", "method": {"name": "r²SCAN", "program": "dft", "known_error": "On alloys and other crystals with few anions or none in our tests, it missed measured formation enthalpies by 0.05 eV per atom and volumes by 1.5% on average. Its competing phases and elements may have used any of our builds. Put on one zero, their energies agreed within 0.13 meV per atom in nine of ten, but about one magnetic run in fifty ended in another state."}, "notes": ["A learned potential took the relaxation's first steps, and DFT finished it. No distortion of lower symmetry was looked for, except any that an order of spins or orbitals brings, so the crystal may be unstable against one.", "The values with spin–orbit coupling rest on a further run, with no atom moved. All the others leave it out.", "The hull is built from a list of measured and predicted phases of these elements, in the same method. Most of those were relaxed by a learned potential and then loosely by DFT, which in a few left the potential's cell as it was.", "In our tests the cohesive energies of 22 transition metals missed by 0.4 eV per atom on average, and a compound carries its elements' errors in proportion.", "The states at the Fermi level are averaged over about 0.1 eV.", "The formation energy is relative to hcp Ru, hcp Hf and diamond Si."], "structure": {"cell": {"a": 4.279, "c": 3.173}, "sites": [["Ru", "2e", 0, 0.5, 0.5], ["Hf", "1a", 0, 0, 0], ["Si", "1c", 0.5, 0.5, 0]], "relaxed_in": "r²SCAN", "before_relaxation": {"source": "a calculated one from the Open Quantum Materials Database", "space_group": "P4/mmm", "cell": {"a": 4.305, "c": 3.197}, "sites": [["Ru", "2e", 0, 0.5, 0.5], ["Hf", "1a", 0, 0, 0], ["Si", "1c", 0.5, 0.5, 0]]}}, "values": {"formation_energy_eV_per_atom": -0.774, "energy_above_hull_meV_per_atom": 70, "cohesive_energy_eV_per_atom": 6.68, "band_gap_eV": 0.0, "states_at_fermi_level_per_eV_per_atom": 0.07, "unenhanced_sommerfeld_coefficient_mJ_per_K2_per_mol_of_atoms": 0.16, "density_g_per_cm3": 11.68, "volume_Å3_per_atom": 14.53, "magnetic_order": "none", "formation_energy_with_spin_orbit_eV_per_atom": -0.778, "band_gap_with_spin_orbit_eV": 0.0, "states_at_fermi_level_with_spin_orbit_per_eV_per_atom": 0.07, "dimensions_of_bonding": 3, "is_polar": false, "nearest_neighbours_Å": {"Ru–Hf": 2.66, "Ru–Si": 2.66}, "neighbours": {"Ru": "4 Hf at 2.66 Å, 4 Si at 2.66 Å and 6 Ru (4 at 3.03 and 2 at 3.17 Å)", "Hf": "8 Ru at 2.66 Å, 4 Si at 3.03 Å and 2 Hf at 3.17 Å", "Si": "8 Ru at 2.66 Å and 4 Hf at 3.03 Å"}, "shortest_distances_of_other_pairs_Å": {"Si–Si": 3.17}, "lowest_mixture_of_other_formulas": [{"formula": "HfRu", "space_group": "Pm-3m", "share_of_atoms": 0.5, "formation_energy_eV_per_atom": -0.864, "structure_is_from": "the Materials Project"}, {"formula": "RuSi", "space_group": "P2_13", "share_of_atoms": 0.5, "formation_energy_eV_per_atom": -0.66, "structure_is_from": "the Materials Project"}], "energy_above_that_mixture_meV_per_atom": -12}, "notes_on_the_results": {"notes": ["The crystal lies 70 meV per atom above another structure of this formula, one from the Materials Project in space group Fm-3m. That structure has a formation energy of −0.844 eV per atom and 14.5 Å³ per atom, and is listed with 4 atoms in its primitive cell. On its own mesh of k-points, that structure's gap is 0.3 eV in r²SCAN (a full calculation, which looks between those k-points, may find it up to 1 eV narrower, or closed).", "No lower state came from starting with parallel spins.", "It has no gap, as the valence and conduction bands overlap, by at least 0.67 eV.", "With spin–orbit coupling it has no gap, as the valence and conduction bands overlap by at least 0.51 eV. Without it there is none, as they overlap by at least 0.67 eV. The two overlaps come from different k-points, so a change in them needn't all be the coupling's."]}, "run_times": {"relaxation_and_ground_state": ["The learned potential PET-MAD, first guess at the structure, which DFT may not use (4 atoms): 11 s on 4 vCPUs (AMD EPYC).", "r²SCAN single point, 4 runs (4 atoms): from 4 s (512 k-points, light settings) to 12 s (512 k-points, spin-polarised, light settings) on 4 vCPUs (Intel Xeon), summing to 30 s.", "r²SCAN relaxation (4 atoms, 576 k-points, 5 steps): 10 s on 4 vCPUs (Intel Xeon).", "r²SCAN relaxation (4 atoms, 3,630 k-points, 4 steps): 11 s on 16 vCPUs (Intel Xeon).", "r²SCAN single point with band energies, 3 runs (4 atoms, 768 k-points): from 8 s (bands at 6 k-points) to 16 s (bands at 333 k-points) on 4 vCPUs (Intel Xeon), summing to 35 s.", "r²SCAN single point with band energies (4 atoms, 768 k-points, bands at 1,055 k-points): 7 s on 16 vCPUs (Intel Xeon).", "r²SCAN single point with density of states (4 atoms, 2,662 k-points): 23 s on 4 vCPUs (Intel Xeon).", "r²SCAN+SOC single point with density of states (4 atoms, 2,662 k-points): 14 s on 16 vCPUs (AMD EPYC).", "r²SCAN+SOC single point with band energies (4 atoms, 2,662 k-points, bands at 12 k-points): 10 s on 16 vCPUs (AMD EPYC).", "Together these used 18 vCPU-minutes."]}}